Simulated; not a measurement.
{"formula": "SrPt2Sn2", "space_group": "P4/nmm", "property": "optical response and colour of a metal", "method": {"name": "r²SCAN", "program": "dft", "known_error": "In our tests on 21 metals, its reflectance near 633 nm missed the measured one by 4 percentage points in the median, but by 19 to 28 in copper, TiN and AuAl₂, and in an earlier test by 38 in VN."}, "notes": ["The spectrum is that of independent particles, without local fields or spin–orbit coupling. The free electrons' damping isn't calculated, but taken as 0.1 eV. The transitions between bands are smeared by 0.1 eV, and their lifetimes, which would smooth peaks and dips, are left out.", "A reflectance is a flat surface's at normal incidence, and the colour is that of its mirror reflection in daylight. They and ε are means over polarisations. The film is free-standing and has that mean ε, and the sunlight is AM1.5G. The sphere is far smaller than the wavelength, and a value for a range is a mean over photon energy.", "The lowest plasmon is taken as the first energy at which ε₁ rises through zero with an ε₂ under 2, or under 5 if that zero is sharp. The strongest peak of energy loss can lie far higher. Over 8 eV ε₁ often grazes zero, so the plasmon can be many eV wide, and another zero could have counted. Its energy hasn't been tested against measurement."], "caution": "The crystal's structure or ground state is in some doubt; see the notes after the results.", "values": {"unscreened_plasma_energy_of_free_electrons_eV": 4.78, "least_unscreened_plasma_energy_over_polarisations_eV": 3.04, "polarisation_of_plasmon_and_onset": "across c", "lowest_plasmon_eV": 12.12, "interband_onset_eV": null, "reflectance_percent": {"450 nm": 51, "550 nm": 64, "633 nm": 66, "650 nm": 66}, "permittivity_at_633_nm": {"ε1": -9.9, "ε2": 14}, "interband_ε2": {"0.5 eV": 43, "0.75 eV": 54, "1 eV": 42, "1.25 eV": 25, "1.5 eV": 20, "2 eV": 13, "3 eV": 5.3, "5 eV": 6.5}, "plasmonic_quality_−ε1/ε2_at_633_nm": 0.7, "colour_CIELAB": {"L*": 84, "a*": -3, "b*": 12, "C*": 12}, "sunlight_absorbed_by_an_opaque_piece_percent": 35, "daylight_through_a_10_nm_film_percent": 36, "width_of_hyperbolic_range_eV": 0.0, "absorption_of_a_small_sphere_in_water_um2_per_um3": {"400 to 700 nm": 31, "700 to 1350 nm": 5.0}, "mean_interband_ε2_from_800_to_2500_nm": 37}, "structure": {"origin_choice": 2, "cell": {"a": 4.666, "c": 10.645}, "sites": [["Sr", "2c", 0.25, 0.25, 0.2438], ["Pt", "2a", 0.75, 0.25, 0], ["Pt", "2c", 0.25, 0.25, 0.6271], ["Sn", "2b", 0.75, 0.25, 0.5], ["Sn", "2c", 0.25, 0.25, 0.8767]], "relaxed_in": "r²SCAN", "starting_structure": "a calculated one from the Open Quantum Materials Database"}, "ground_state": {"method": "r²SCAN", "program": "dft", "energy_above_hull_meV_per_atom": 11, "magnetic_order": "none"}, "notes_on_the_results": {"notes": ["The free electrons' plasma energy is 4.78 eV (5.4 across c and 3.0 along c). The plasmon is given for light polarised across c, where the crystal conducts best. That polarisation's ε₁ first rises through zero at 3.77 eV, but with an ε₂ of 5.3 that is too damped to count as a plasmon. The lowest zero that is sharp, or has little loss, is the plasmon at 12.12 eV.", "Up to 8 eV, the mean ε₂ of the transitions between bands has local peaks of 57 at 0.8 eV and 7.7 at 5.6 eV. For light polarised across c, the ε₂ of the transitions between bands is already over 1 at 0.3 eV, the lowest energy that is looked at, so no onset is given. A clear window, in which it stays under 1 just above the plasmon, is looked for only where the plasmon lies under 5 eV.", "At 633 nm, depending on the polarisation, it reflects 63% across c and 71% along c, a contrast of 8 points.", "Between 0.5 and 5 eV, a small sphere of it in water absorbs with its most prominent peak at 2.88 eV, where its cross-section for each volume is 52 μm² per μm³ and ε is −1.8 + 3.5i for the polarisation that absorbs most. The sphere's plasmon needs ε₁ near −3.5 and a small ε₂.", "From 3.05 eV to 3.76 eV, ε₁ is negative for one polarisation and positive for another, and that is the widest of several such stretches. But to count as hyperbolic it has to be larger in size than ε₂ in both, and no such range is 0.05 eV wide. Within that stretch it comes nearest at 3.18 eV, where ε is −1.9 + 5.8i across c and 1.2 + 3.7i along c.", "The remaining notes are on the crystal's structure and ground state.", "The crystal lies 11 meV per atom above another structure of this formula, one from OQMD in space group P2_1/m."]}, "run_times": {"this_property": ["r²SCAN single point with independent-particle optics (10 atoms, 256 k-points, 128-point k-mesh for the optics, 174 bands, k·p interpolation between the k-points): 1.8 min on 4 vCPUs (AMD EPYC)."]}}